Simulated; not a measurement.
{"material": "amorphous La₀.₇Be₀.₃O₁.₃₅ on SiGe", "family": "amorphous insulators on silicon, germanium and other cubic channels", "design": {"channel": "SiGe", "host": "La", "guest": "Be", "share": 0.3, "nitrogen": 0}, "what": "one periodic stack of amorphous La₀.₇Be₀.₃O₁.₃₅ and SiGe(001), with two interfaces", "formula": "Be15La34Ge44O82Si44", "method": "A stack is periodic, with two abrupt interfaces on SiGe(001), and has no native oxide, interlayer, hydrogen or fixed charge. The insulator has just enough extra anions to take the electrons of the faces' cut bonds. The channel is an unstrained, ordered cell of eight atoms, and not a random alloy. The insulator was melted and quenched between the faces by the learned potential PET-MAD, with every mass set to 25 u, under restraints that keep the channel whole, its back bonds free of anions, the anions apart and the film unpolarised. Then r²SCAN relaxed it for up to about eight steps at one k-point, with the channel's inner planes held, and lined up the two sides by the potentials at their atoms. The insulator's edges are medians over 6 cells of the glass alone, which PET-MAD quenched and r²SCAN relaxed. They are from PBE0 with 1/ε∞ of exact exchange, in one snapshot of PET-MAD's zero-point and 300 K vibrations. The channel's edges are HSE06's at r²SCAN's lattice, with the valence edge raised as spin–orbit coupling raises r²SCAN's. The code is our DFT code, but for the channel's lattice and spin–orbit shift and the glass's ε∞, which are VASP's.", "check_against_measurements": {"summary": "This method failed its check, against internal photoemission from one group on 12 channels and photoemission from seven groups on silicon. Between channels, a change in the insulator's conduction edge over the channel's valence edge was 0.68 eV off (root mean square), where 0.5 was allowed and predicting no change gives 0.70. A change of insulator was 0.69 eV off for electrons, against 0.64, and 0.87 for holes, against 0.92. Without silica, both were about twice as far off as predicting no change. Against internal photoemission, the conduction edges of insulators other than silica lay 0.5 eV too low on silicon, on average, and 0.5 eV too high on germanium. Barriers for holes were 0.7 eV too high on average, and Al₂O₃'s and HfO₂'s on silicon 0.9 to 2.3 eV too high. Nine of the alloy channels weren't compared, SiGe among them. The channel's gap, which the barrier for electrons subtracts, is unchecked, as are the density, the permittivity and the bonds.", "properties": {}}, "caveats": ["The potential feels no long-range field, and it sets where the ions near the interface end up, and so the interface's dipole. Melting eight pairs again in r²SCAN moved their mean barriers by up to 0.7 eV, and the standard errors leave that out.", "A stack has a gap if r²SCAN gives it over 0.3 eV at its one k-point. The others are averaged in, and the mean is unsound if they are the majority.", "By our own rule, a cell is partly crystallised if its cations' strongest Bragg peak is over half a perfect crystal's. Glassy ones have 0.15 to 0.4 of it, and some lie between.", "The hybrid's gaps of these glasses can miss those of real films by about 2 eV either way. Silica's is 9.9 eV against a measured 8.9 (Afanas'ev and Stesmans, 2000)."], "this_stack": {"electron_barrier_ev": 2.29, "hole_barrier_ev": 2.505, "r2scan_gap_at_one_k_point_ev": 1.06}, "mean_of_all_stacks": {"electron_barrier_ev": 2.443, "hole_barrier_ev": 2.351, "percent_with_a_gap": 100.0}, "partly_crystallised": false, "strongest_bragg_peak_of_the_cations": 0.237, "mean_atom_of_the_channel_faces": {"bonds_to_insulator_anions": 2.0, "bonds_to_insulator_cations": 0.0, "bonds_along_the_face": 0.0, "share_with_under_four_bonds": 0.0}, "largest_force_left_ev_angstrom": 0.096, "quench_ps": 14.1, "structure_from_learned_potential": {"lattice_angstrom": [[11.106, 0.0, 0.0], [0.0, 11.106, 0.0], [0.0, 0.0, 31.248]], "sites_fractional": [["Si", 0.018, 0.0098, 0.4385], ["Ge", 0.2233, 0.2282, 0.4429], ["Si", 0.9923, 0.47, 0.4429], ["Ge", 0.2644, 0.784, 0.4482], ["Si", 0.4919, 0.9727, 0.4478], ["Ge", 0.7647, 0.2683, 0.4476], ["Si", 0.5322, 0.5105, 0.4485], ["Ge", 0.7275, 0.7344, 0.4481], ["Si", 0.1195, 0.3672, 0.3965], ["Ge", 0.3871, 0.1226, 0.4044], ["Si", 0.1289, 0.8782, 0.3964], ["Ge", 0.3805, 0.6209, 0.4072], ["Si", 0.6258, 0.3776, 0.4006], ["Ge", 0.8738, 0.1241, 0.4005], ["Si", 0.6171, 0.8682, 0.3999], ["Ge", 0.884, 0.6251, 0.4036], ["Si", 0.9975, 0.2453, 0.354], ["Ge", 0.2556, 0.0068, 0.3554], ["Si", 0.0037, 0.7488, 0.3562], ["Ge", 0.2493, 0.5026, 0.3579], ["Si", 0.504, 0.2499, 0.3574], ["Ge", 0.7437, 0.9977, 0.3568], ["Si", 0.4973, 0.7434, 0.3566], ["Ge", 0.751, 0.5037, 0.3566], ["Si", 0.1223, 0.125, 0.311], ["Ge", 0.3778, 0.375, 0.311], ["Si", 0.1223, 0.625, 0.311], ["Ge", 0.3778, 0.875, 0.311], ["Si", 0.6223, 0.125, 0.311], ["Ge", 0.8778, 0.375, 0.311], ["Si", 0.6223, 0.625, 0.311], ["Ge", 0.8778, 0.875, 0.311], ["Si", 0.0027, 0.0, 0.2666], ["Ge", 0.2472, 0.25, 0.2666], ["Si", 0.0027, 0.5, 0.2666], ["Ge", 0.2472, 0.75, 0.2666], ["Si", 0.5027, 0.0, 0.2666], ["Ge", 0.7472, 0.25, 0.2666], ["Si", 0.5027, 0.5, 0.2666], ["Ge", 0.7472, 0.75, 0.2666], ["Si", 0.1223, 0.375, 0.2221], ["Ge", 0.3778, 0.125, 0.2221], ["Si", 0.1223, 0.875, 0.2221], ["Ge", 0.3778, 0.625, 0.2221], ["Si", 0.6223, 0.375, 0.2221], ["Ge", 0.8778, 0.125, 0.2221], ["Si", 0.6223, 0.875, 0.2221], ["Ge", 0.8778, 0.625, 0.2221], ["Si", 0.0027, 0.25, 0.1777], ["Ge", 0.2472, 0.0, 0.1777], ["Si", 0.0027, 0.75, 0.1777], ["Ge", 0.2472, 0.5, 0.1777], ["Si", 0.5027, 0.25, 0.1777], ["Ge", 0.7472, 0.0, 0.1777], ["Si", 0.5027, 0.75, 0.1777], ["Ge", 0.7472, 0.5, 0.1777], ["Si", 0.1223, 0.125, 0.1333], ["Ge", 0.3778, 0.375, 0.1333], ["Si", 0.1223, 0.625, 0.1333], ["Ge", 0.3778, 0.875, 0.1333], ["Si", 0.6223, 0.125, 0.1333], ["Ge", 0.8778, 0.375, 0.1333], ["Si", 0.6223, 0.625, 0.1333], ["Ge", 0.8778, 0.875, 0.1333], ["Si", 0.0071, 0.9979, 0.0874], ["Ge", 0.2476, 0.2506, 0.0873], ["Si", 0.0032, 0.4973, 0.0892], ["Ge", 0.25, 0.7513, 0.0882], ["Si", 0.4959, 0.006, 0.0877], ["Ge", 0.7594, 0.2416, 0.0889], ["Si", 0.5053, 0.4968, 0.0893], ["Ge", 0.7424, 0.756, 0.0904], ["Si", 0.1147, 0.3668, 0.0426], ["Ge", 0.3842, 0.1393, 0.0396], ["Si", 0.1368, 0.8848, 0.0421], ["Ge", 0.38, 0.6217, 0.0454], ["Si", 0.6383, 0.3751, 0.0485], ["Ge", 0.8873, 0.1178, 0.04], ["Si", 0.6084, 0.872, 0.0455], ["Ge", 0.8885, 0.642, 0.0505], ["Si", 0.0228, 0.2269, 0.9925], ["Ge", 0.2503, 0.0229, 0.9914], ["Si", 0.0225, 0.7459, 0.0037], ["Ge", 0.2271, 0.517, 0.0041], ["Si", 0.5472, 0.2414, 0.0016], ["Ge", 0.7273, 0.0006, 0.0007], ["Si", 0.5135, 0.7268, 0.9999], ["Ge", 0.7486, 0.5298, 0.0085], ["O", 0.3087, 0.0862, 0.5355], ["O", 0.8849, 0.5606, 0.5586], ["Be", 0.226, 0.6463, 0.711], ["La", 0.8922, 0.3553, 0.7834], ["O", 0.3811, 0.7354, 0.5522], ["O", 0.3868, 0.0113, 0.7489], ["Be", 0.5913, 0.3806, 0.7462], ["O", 0.919, 0.3912, 0.8696], ["O", 0.8115, 0.5191, 0.956], ["O", 0.476, 0.4657, 0.7484], ["O", 0.1183, 0.6572, 0.7418], ["O", 0.6404, 0.8407, 0.593], ["Be", 0.249, 0.7325, 0.543], ["La", 0.6083, 0.2828, 0.5692], ["O", 0.918, 0.2742, 0.703], ["O", 0.9862, 0.5959, 0.8091], ["O", 0.6736, 0.1839, 0.8826], ["O", 0.6275, 0.6142, 0.4639], ["La", 0.1139, 0.0082, 0.5362], ["O", 0.2666, 0.7802, 0.7059], ["La", 0.6873, 0.6859, 0.9141], ["La", 0.9501, 0.983, 0.9214], ["O", 0.3936, 0.4113, 0.836], ["O", 0.743, 0.9446, 0.9472], ["La", 0.5421, 0.5589, 0.8165], ["O", 0.3098, 0.948, 0.8296], ["La", 0.6866, 0.8755, 0.8094], ["O", 0.5517, 0.5091, 0.5897], ["O", 0.0569, 0.3143, 0.5981], ["O", 0.914, 0.5196, 0.732], ["La", 0.7384, 0.6433, 0.731], ["O", 0.994, 0.1551, 0.8709], ["Be", 0.8667, 0.6208, 0.8336], ["La", 0.4019, 0.3885, 0.91], ["La", 0.5569, 0.026, 0.9048], ["O", 0.1146, 0.1082, 0.4597], ["O", 0.9622, 0.8565, 0.5653], ["O", 0.0933, 0.5686, 0.6465], ["O", 0.7413, 0.2343, 0.5023], ["La", 0.4664, 0.9498, 0.5603], ["O", 0.6272, 0.1255, 0.9845], ["O", 0.9628, 0.9371, 0.4788], ["La", 0.2446, 0.9851, 0.678], ["O", 0.2508, 0.2913, 0.4931], ["O", 0.8875, 0.9532, 0.8473], ["O", 0.9623, 0.7913, 0.9601], ["O", 0.0981, 0.8873, 0.7677], ["Be", 0.0188, 0.2946, 0.879], ["La", 0.7518, 0.341, 0.9142], ["O", 0.4661, 0.7611, 0.9531], ["O", 0.9499, 0.2844, 0.9534], ["O", 0.7772, 0.8524, 0.7361], ["O", 0.3954, 0.0394, 0.6238], ["O", 0.1527, 0.3376, 0.8805], ["O", 0.3899, 0.2969, 0.5599], ["O", 0.814, 0.0339, 0.6682], ["O", 0.3803, 0.8884, 0.4648], ["O", 0.2763, 0.4721, 0.6165], ["Be", 0.1957, 0.4738, 0.6656], ["O", 0.3094, 0.1791, 0.8028], ["O", 0.8831, 0.6736, 0.8796], ["O", 0.5378, 0.326, 0.9604], ["O", 0.349, 0.6715, 0.8316], ["La", 0.044, 0.8044, 0.8323], ["O", 0.6402, 0.0833, 0.5717], ["O", 0.1885, 0.7821, 0.5003], ["O", 0.5845, 0.8198, 0.8749], ["La", 0.3027, 0.3313, 0.7433], ["La", 0.9977, 0.7561, 0.6287], ["La", 0.6555, 0.8878, 0.6662], ["La", 0.2596, 0.242, 0.6169], ["O", 0.2553, 0.4821, 0.9509], ["O", 0.5641, 0.0281, 0.8268], ["La", 0.9425, 0.358, 0.5409], ["O", 0.4888, 0.4423, 0.4905], ["La", 0.3665, 0.8064, 0.7727], ["O", 0.3537, 0.179, 0.6892], ["O", 0.3162, 0.9857, 0.9418], ["O", 0.5333, 0.2337, 0.7435], ["O", 0.6754, 0.3833, 0.7895], ["O", 0.7479, 0.6461, 0.8116], ["O", 0.8871, 0.3758, 0.4596], ["O", 0.5561, 0.7425, 0.7733], ["O", 0.1376, 0.0505, 0.6101], ["O", 0.8263, 0.6545, 0.6466], ["O", 0.7968, 0.3073, 0.6133], ["La", 0.4911, 0.5132, 0.6679], ["O", 0.0896, 0.1199, 0.6963], ["Be", 0.4652, 0.1309, 0.654], ["La", 0.6933, 0.222, 0.6824], ["O", 0.0526, 0.5137, 0.4872], ["Be", 0.0567, 0.2528, 0.6981], ["Be", 0.1746, 0.5641, 0.6066], ["O", 0.1484, 0.3472, 0.6818], ["La", 0.9373, 0.0039, 0.7326], ["O", 0.1593, 0.656, 0.5704], ["Be", 0.1131, 0.7977, 0.7285], ["La", 0.913, 0.4522, 0.6585], ["La", 0.9766, 0.7065, 0.5128], ["Be", 0.3264, 0.2192, 0.5255], ["O", 0.8921, 0.1421, 0.791], ["O", 0.2879, 0.5298, 0.6985], ["O", 0.7671, 0.7771, 0.5015], ["O", 0.1496, 0.6618, 0.8826], ["La", 0.3139, 0.7969, 0.8934], ["O", 0.5519, 0.0589, 0.6876], ["O", 0.1202, 0.9192, 0.8889], ["La", 0.9485, 0.1346, 0.6229], ["O", 0.9409, 0.1262, 0.5483], ["La", 0.0126, 0.5531, 0.921], ["La", 0.7737, 0.0055, 0.5243], ["La", 0.5381, 0.2271, 0.8213], ["Be", 0.3375, 0.0474, 0.7935], ["La", 0.2243, 0.1198, 0.8713], ["O", 0.6689, 0.4252, 0.7027], ["O", 0.414, 0.1858, 0.8899], ["La", 0.3798, 0.5115, 0.5481], ["O", 0.1086, 0.4203, 0.773], ["O", 0.1109, 0.6316, 0.9901], ["La", 0.1996, 0.502, 0.8324], ["O", 0.1177, 0.1219, 0.973], ["O", 0.5708, 0.0076, 0.4889], ["O", 0.6312, 0.6376, 0.9911], ["O", 0.6022, 0.4999, 0.8903], ["O", 0.0498, 0.8609, 0.6875], ["Be", 0.0312, 0.5571, 0.7598], ["La", 0.7007, 0.6538, 0.5792], ["Be", 0.9182, 0.089, 0.835], ["O", 0.5874, 0.6859, 0.678], ["O", 0.5268, 0.2557, 0.6383], ["Be", 0.4621, 0.1158, 0.7233]]}, "structure_after_r2scan": {"lattice_angstrom": [[11.106, 0.0, 0.0], [0.0, 11.106, 0.0], [0.0, 0.0, 31.248]], "sites_fractional": [["Si", 0.0128, 0.0096, 0.4376], ["Ge", 0.2187, 0.2278, 0.441], ["Si", 0.9895, 0.47, 0.4409], ["Ge", 0.26, 0.7867, 0.4461], ["Si", 0.4903, 0.9718, 0.4462], ["Ge", 0.7604, 0.2699, 0.4465], ["Si", 0.5279, 0.5104, 0.4457], ["Ge", 0.7263, 0.7327, 0.4451], ["Si", 0.1175, 0.3668, 0.3952], ["Ge", 0.3854, 0.1244, 0.4045], ["Si", 0.125, 0.8794, 0.3953], ["Ge", 0.3744, 0.6222, 0.4069], ["Si", 0.6228, 0.3763, 0.3992], ["Ge", 0.8688, 0.1245, 0.4005], ["Si", 0.6157, 0.8677, 0.3987], ["Ge", 0.8833, 0.6266, 0.4025], ["Si", 0.9946, 0.2439, 0.3536], ["Ge", 0.2555, 0.0065, 0.355], ["Si", 0.0029, 0.7486, 0.3551], ["Ge", 0.2481, 0.5015, 0.357], ["Si", 0.5022, 0.249, 0.3564], ["Ge", 0.7429, 0.9966, 0.3559], ["Si", 0.495, 0.7426, 0.356], ["Ge", 0.7509, 0.5025, 0.356], ["Si", 0.1223, 0.125, 0.311], ["Ge", 0.3778, 0.375, 0.311], ["Si", 0.1223, 0.625, 0.311], ["Ge", 0.3778, 0.875, 0.311], ["Si", 0.6223, 0.125, 0.311], ["Ge", 0.8778, 0.375, 0.311], ["Si", 0.6223, 0.625, 0.311], ["Ge", 0.8778, 0.875, 0.311], ["Si", 0.0027, 0.0, 0.2666], ["Ge", 0.2472, 0.25, 0.2666], ["Si", 0.0027, 0.5, 0.2666], ["Ge", 0.2472, 0.75, 0.2666], ["Si", 0.5027, 0.0, 0.2666], ["Ge", 0.7472, 0.25, 0.2666], ["Si", 0.5027, 0.5, 0.2666], ["Ge", 0.7472, 0.75, 0.2666], ["Si", 0.1223, 0.375, 0.2221], ["Ge", 0.3778, 0.125, 0.2221], ["Si", 0.1223, 0.875, 0.2221], ["Ge", 0.3778, 0.625, 0.2221], ["Si", 0.6223, 0.375, 0.2221], ["Ge", 0.8778, 0.125, 0.2221], ["Si", 0.6223, 0.875, 0.2221], ["Ge", 0.8778, 0.625, 0.2221], ["Si", 0.0027, 0.25, 0.1777], ["Ge", 0.2472, 0.0, 0.1777], ["Si", 0.0027, 0.75, 0.1777], ["Ge", 0.2472, 0.5, 0.1777], ["Si", 0.5027, 0.25, 0.1777], ["Ge", 0.7472, 0.0, 0.1777], ["Si", 0.5027, 0.75, 0.1777], ["Ge", 0.7472, 0.5, 0.1777], ["Si", 0.1223, 0.125, 0.1333], ["Ge", 0.3778, 0.375, 0.1333], ["Si", 0.1223, 0.625, 0.1333], ["Ge", 0.3778, 0.875, 0.1333], ["Si", 0.6223, 0.125, 0.1333], ["Ge", 0.8778, 0.375, 0.1333], ["Si", 0.6223, 0.625, 0.1333], ["Ge", 0.8778, 0.875, 0.1333], ["Si", 0.0056, 0.9984, 0.0874], ["Ge", 0.2447, 0.2532, 0.0873], ["Si", 0.9993, 0.5, 0.0893], ["Ge", 0.2494, 0.7519, 0.0882], ["Si", 0.4941, 0.0067, 0.0875], ["Ge", 0.7565, 0.2442, 0.089], ["Si", 0.5025, 0.4989, 0.0892], ["Ge", 0.7401, 0.7578, 0.0904], ["Si", 0.1091, 0.3694, 0.0425], ["Ge", 0.3802, 0.1409, 0.0396], ["Si", 0.1344, 0.8835, 0.0419], ["Ge", 0.3766, 0.6223, 0.0441], ["Si", 0.636, 0.3784, 0.0482], ["Ge", 0.8819, 0.1174, 0.0404], ["Si", 0.6055, 0.8722, 0.0447], ["Ge", 0.8851, 0.6444, 0.05], ["Si", 0.015, 0.2271, 0.9931], ["Ge", 0.2446, 0.0248, 0.9918], ["Si", 0.0174, 0.7484, 0.0027], ["Ge", 0.2186, 0.5198, 0.0037], ["Si", 0.5423, 0.2444, 0.0023], ["Ge", 0.7215, 0.0033, 0.0003], ["Si", 0.5106, 0.7277, 0.9986], ["Ge", 0.7466, 0.5322, 0.0078], ["O", 0.2976, 0.0911, 0.5354], ["O", 0.8777, 0.5551, 0.5589], ["Be", 0.2231, 0.6447, 0.7116], ["La", 0.8798, 0.355, 0.7826], ["O", 0.3757, 0.742, 0.5504], ["O", 0.3777, 0.0202, 0.7482], ["Be", 0.58, 0.3837, 0.7447], ["O", 0.8962, 0.3824, 0.8661], ["O", 0.8121, 0.5177, 0.9562], ["O", 0.4647, 0.4682, 0.7472], ["O", 0.116, 0.6527, 0.7429], ["O", 0.6553, 0.8491, 0.5869], ["Be", 0.2444, 0.734, 0.5403], ["La", 0.605, 0.2849, 0.5663], ["O", 0.911, 0.2728, 0.7002], ["O", 0.98, 0.5858, 0.8082], ["O", 0.6657, 0.1852, 0.8814], ["O", 0.6266, 0.6119, 0.4589], ["La", 0.1037, 0.006, 0.5354], ["O", 0.2619, 0.7803, 0.7076], ["La", 0.6921, 0.6884, 0.9126], ["La", 0.9438, 0.9912, 0.9212], ["O", 0.3907, 0.4178, 0.836], ["O", 0.7374, 0.9523, 0.9465], ["La", 0.5403, 0.5646, 0.8148], ["O", 0.3035, 0.959, 0.8302], ["La", 0.6814, 0.8794, 0.8066], ["O", 0.5449, 0.5066, 0.5875], ["O", 0.0605, 0.3083, 0.5923], ["O", 0.9067, 0.5198, 0.7303], ["La", 0.7337, 0.6456, 0.726], ["O", 0.9908, 0.1559, 0.8663], ["Be", 0.8613, 0.6133, 0.8327], ["La", 0.3997, 0.3976, 0.9095], ["La", 0.5509, 0.0257, 0.9024], ["O", 0.1119, 0.1069, 0.4578], ["O", 0.9495, 0.8528, 0.564], ["O", 0.0919, 0.5717, 0.6437], ["O", 0.7382, 0.2441, 0.5015], ["La", 0.457, 0.9526, 0.5581], ["O", 0.6232, 0.1298, 0.985], ["O", 0.9581, 0.9362, 0.4776], ["La", 0.2398, 0.9861, 0.6777], ["O", 0.2451, 0.294, 0.4906], ["O", 0.8775, 0.9529, 0.8469], ["O", 0.9529, 0.8077, 0.9623], ["O", 0.0875, 0.8812, 0.7697], ["Be", 0.004, 0.2954, 0.8729], ["La", 0.7392, 0.3412, 0.9154], ["O", 0.4594, 0.763, 0.9524], ["O", 0.9407, 0.2781, 0.953], ["O", 0.7672, 0.8552, 0.7318], ["O", 0.3924, 0.0368, 0.6231], ["O", 0.1298, 0.3569, 0.878], ["O", 0.3864, 0.2995, 0.5565], ["O", 0.8092, 0.0353, 0.6656], ["O", 0.3758, 0.8902, 0.4623], ["O", 0.2722, 0.472, 0.6139], ["Be", 0.1912, 0.4747, 0.6624], ["O", 0.2999, 0.1872, 0.8023], ["O", 0.882, 0.6608, 0.8793], ["O", 0.5305, 0.3283, 0.9608], ["O", 0.3462, 0.6801, 0.8312], ["La", 0.0299, 0.7996, 0.8336], ["O", 0.6253, 0.0851, 0.5703], ["O", 0.1836, 0.7815, 0.4977], ["O", 0.592, 0.8243, 0.8737], ["La", 0.2944, 0.3304, 0.7404], ["La", 0.0006, 0.7637, 0.6285], ["La", 0.6505, 0.8966, 0.6621], ["La", 0.2594, 0.242, 0.6129], ["O", 0.2444, 0.478, 0.9507], ["O", 0.5536, 0.0304, 0.8246], ["La", 0.9318, 0.354, 0.5391], ["O", 0.4867, 0.4431, 0.4882], ["La", 0.3615, 0.8162, 0.7739], ["O", 0.3478, 0.1819, 0.6866], ["O", 0.308, 0.9891, 0.9418], ["O", 0.5249, 0.2382, 0.742], ["O", 0.6656, 0.3883, 0.7874], ["O", 0.7466, 0.6533, 0.81], ["O", 0.8843, 0.3756, 0.4561], ["O", 0.5503, 0.7447, 0.7698], ["O", 0.1288, 0.0328, 0.6104], ["O", 0.8332, 0.6576, 0.6485], ["O", 0.7946, 0.3099, 0.6111], ["La", 0.4822, 0.5099, 0.665], ["O", 0.0876, 0.1222, 0.698], ["Be", 0.4594, 0.1332, 0.6527], ["La", 0.6875, 0.2277, 0.6801], ["O", 0.0475, 0.511, 0.4858], ["Be", 0.0507, 0.2546, 0.6979], ["Be", 0.171, 0.5653, 0.6035], ["O", 0.137, 0.3491, 0.6777], ["La", 0.9311, 0.0024, 0.7316], ["O", 0.1566, 0.656, 0.5673], ["Be", 0.1098, 0.7952, 0.73], ["La", 0.9163, 0.4533, 0.6567], ["La", 0.9699, 0.6995, 0.5129], ["Be", 0.3199, 0.2223, 0.523], ["O", 0.8743, 0.1387, 0.7891], ["O", 0.2811, 0.5292, 0.6959], ["O", 0.7666, 0.7728, 0.498], ["O", 0.1459, 0.6562, 0.8814], ["La", 0.2993, 0.7978, 0.8943], ["O", 0.5462, 0.0635, 0.6869], ["O", 0.1121, 0.918, 0.8891], ["La", 0.9481, 0.1371, 0.6228], ["O", 0.9317, 0.1194, 0.5486], ["La", 0.0169, 0.5296, 0.9181], ["La", 0.7677, 0.9845, 0.5301], ["La", 0.5292, 0.2319, 0.8203], ["Be", 0.33, 0.0557, 0.7932], ["La", 0.2184, 0.1248, 0.8705], ["O", 0.6581, 0.4283, 0.7011], ["O", 0.4061, 0.194, 0.8894], ["La", 0.3761, 0.5145, 0.5455], ["O", 0.1016, 0.4153, 0.7696], ["O", 0.1034, 0.6341, 0.987], ["La", 0.1995, 0.51, 0.8268], ["O", 0.1124, 0.1239, 0.9742], ["O", 0.5684, 0.0026, 0.4879], ["O", 0.6284, 0.6388, 0.9896], ["O", 0.5981, 0.5035, 0.8902], ["O", 0.047, 0.8602, 0.6892], ["Be", 0.0244, 0.5519, 0.7584], ["La", 0.6981, 0.6511, 0.5863], ["Be", 0.9074, 0.0877, 0.833], ["O", 0.5898, 0.6835, 0.6659], ["O", 0.5182, 0.2592, 0.6362], ["Be", 0.456, 0.1208, 0.722]]}, "definitions": "The barrier for holes is the channel's valence edge less the insulator's, and that for electrons is the insulator's conduction edge less the channel's. By our own rule, the glass's valence edge passes over one filled level for every 20 anions, which in oxides usually puts it 0.2 to 0.7 eV under the highest, and with nitrogen can put it further. Its conduction edge passes over up to as many empty levels that are spread over fewer than ten atoms.", "run_times": ["r²SCAN and HSE06 on the channel's crystal in our DFT code (8 atoms): 40 s on 16 vCPUs (AMD EPYC).", "melt, quench and vibrations of the glass with PET-MAD, 6 runs (101 atoms): 2,463 to 2,629 s each on 4 vCPUs (AMD EPYC).", "r²SCAN relaxation of the glass in our DFT code, 6 runs (101 atoms): 337 to 591 s each on 16 vCPUs (AMD EPYC, Intel Xeon).", "levels of the glass in our DFT code, once with HSE06 and twice with dielectric-dependent PBE0, 6 runs (101 atoms): 236 to 787 s each on 16 vCPUs (AMD EPYC, Intel Xeon).", "melt and quench of the insulator on the channel with PET-MAD, 10 runs (219 atoms): 1,237 to 3,216 s each on 16 vCPUs (AMD EPYC).", "r²SCAN relaxation of the stack in our DFT code, 10 runs (219 atoms): 175 to 739 s each on 16 vCPUs (AMD EPYC, Intel Xeon)."]}